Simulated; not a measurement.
{"formula": "CaGe4O9", "space_group": "C2", "property": "Seebeck coefficient against doping and temperature", "of": {"carriers": "holes"}, "method": {"name": "Boltzmann equation at a constant relaxation time, on r²SCAN's bands with spin–orbit coupling", "program": "The DFT code and BoltzTraP2 26.3.1"}, "notes": ["BoltzTraP2 interpolated the bands from 186 k-points that symmetry leaves distinct, and misses further points near the edges by about 1 meV.", "Each mass is that of one parabolic band with as many holes and the same conductivity or Seebeck coefficient.", "The values without an axis are for grains of all orientations side by side. In so low a symmetry the axes are the conductivity's principal ones, which are found anew at each doping and temperature.", "While one sign of carrier conducts, the coefficient depends on how the relaxation time changes with energy, and not on its length. The second set of values has scattering in proportion to the density of states, which in doped crystals missed measurements by more, nearly always falling short, and sometimes had the wrong sign.", "Doping only moves the Fermi level in the static crystal's bands, which is crude at 10²¹ per cm³. Phonon drag and polarons are left out, and whether the crystal can be so doped or so heated isn't calculated.", "The remaining notes are on the crystal's structure and ground state.", "The gap in r²SCAN is typically 20 to 30% too narrow, by our tests."], "caution": "Some of these results are doubtful; see the notes after them.", "structure": {"cell": {"a": 7.208, "b": 11.119, "c": 4.715, "beta": 116.13}, "sites": [["Ca", "2a", 0, 0, 0], ["Ge", "2a", 0, 0.6865, 0], ["Ge", "2b", 0, 0.5105, 0.5], ["Ge", "4c", 0.2249, 0.286, 0.3173], ["O", "2a", 0, 0.2295, 0], ["O", "4c", 0.1051, 0.8168, 0.8467], ["O", "4c", 0.1441, 0.5718, 0.8755], ["O", "4c", 0.2017, 0.4211, 0.4918], ["O", "4c", 0.2218, 0.6731, 0.4023]], "relaxed_in": "r²SCAN", "starting_structure": "a calculated one from the Open Quantum Materials Database"}, "values": {"net_doping_per_cm3": [1e+18, 1e+19, 1e+20, 1e+21], "seebeck_coefficient_microvolt_per_K": {"300 K": [818, 619, 421, 221], "600 K": [858, 660, 461, 262], "900 K": [886, 688, 490, 291]}, "seebeck_coefficient_with_scattering_by_density_of_states_microvolt_per_K": {"300 K": [787, 589, 392, 209], "600 K": [875, 677, 478, 282], "900 K": [903, 704, 506, 307]}, "seebeck_coefficient_by_axis_microvolt_per_K": {"best conducting": {"300 K": [820, 621, 423, 221], "600 K": [851, 652, 454, 253], "900 K": [876, 677, 479, 279]}, "second": {"300 K": [815, 617, 419, 223], "600 K": [883, 684, 486, 289], "900 K": [913, 715, 517, 318]}, "third": {"300 K": [809, 610, 412, 214], "600 K": [870, 671, 473, 275], "900 K": [909, 711, 512, 315]}}, "conductivity_over_relaxation_time_1e18_per_ohm_m_s": {"300 K": [0.0034, 0.034, 0.34, 3.2], "600 K": [0.0022, 0.022, 0.22, 2.1], "900 K": [0.0018, 0.018, 0.18, 1.7]}, "conductivity_over_relaxation_time_by_axis_1e18_per_ohm_m_s": {"best conducting": {"300 K": [0.0076, 0.076, 0.75, 7.2], "600 K": [0.0049, 0.049, 0.48, 4.6], "900 K": [0.0037, 0.037, 0.37, 3.6]}, "second": {"300 K": [0.0014, 0.014, 0.14, 1.3], "600 K": [0.001, 0.01, 0.1, 1.0], "900 K": [0.00095, 0.0095, 0.095, 0.93]}, "third": {"300 K": [0.0012, 0.012, 0.12, 1.1], "600 K": [0.00077, 0.0077, 0.077, 0.74], "900 K": [0.00067, 0.0067, 0.067, 0.66]}}, "fermi_level_below_the_valence_band_top_eV": {"300 K": [-0.19, -0.13, -0.07, -0.01], "600 K": [-0.43, -0.31, -0.19, -0.07], "900 K": [-0.68, -0.5, -0.33, -0.14]}, "conductivity_mass_in_electron_masses": {"300 K": [8.3, 8.3, 8.4, 8.9], "600 K": [13, 13, 13, 13], "900 K": [16, 16, 16, 16]}, "seebeck_mass_in_electron_masses": {"300 K": [12, 12, 12, 11], "600 K": [8.4, 8.4, 8.4, 8.0], "900 K": [7.0, 7.0, 7.0, 6.8]}, "highest_power_factor_over_relaxation_time_1e10_W_per_m_K2_s": {"300 K": 15, "600 K": 15, "900 K": 15}, "doping_at_that_power_factor_per_cm3": {"300 K": 1e+21, "600 K": 1e+21, "900 K": 1e+21}, "seebeck_coefficient_at_that_power_factor_microvolt_per_K": {"300 K": 221, "600 K": 262, "900 K": 291}, "gap_of_these_bands_eV": 3.98}, "ground_state": {"method": "r²SCAN", "program": "dft", "energy_above_hull_meV_per_atom": 27, "magnetic_order": "none"}, "notes_on_the_results": {"notes": ["The holes are so heavy that they may hop rather than move in bands, which the calculation assumes.", "The bands have a gap of 3.98 eV, against a gap of 3.99 eV without spin–orbit coupling.", "Within 0.3 eV of their top, the valence bands have maxima at a point near k = (0.54, 0.99, −0.32) (2 valleys), at the zone-boundary point k = (0.5, 0.5, 0) (one valley, with one spin, 0.08 eV lower), at the zone-boundary point k = (0.5, 0.5, 0) (2 valleys, with one spin, 0.08 eV lower), at a point near k = (0.28, 0, −0.44) (2 valleys, 0.19 eV lower) and further off at other points. Here k is in the reciprocal axes of the conventional cell. Valleys with a barrier of under 15 meV between them count as one. Where the coupling parts the spins, a valley that is named for a point may lie beside it.", "The highest power factor is sought among the dopings of 10¹⁷ to 10²¹ per cm³ that give the coefficient the carriers' own sign, and leave the Fermi level within 0.5 eV of the gap. At 300, 600 and 900 K it is still rising at one of those limits."], "on_the_method": {"known_error": "In our only tests with gaps over 1 eV in r²SCAN, on three oxides and TiCoSb, whose gaps reach 2.2 eV, it fell short of all 14 measured coefficients, typically by a third."}}, "run_times": {"this_property": ["r²SCAN+SOC single point with band energies, 3 runs (14 atoms, 60 k-points): from 40 s (bands at 74 k-points) to 70 s (bands at 110 k-points) on 16 vCPUs (AMD EPYC), summing to 2.5 min.", "BoltzTraP2, band interpolation and Boltzmann transport (14 atoms, 20 bands, 186 irreducible k-points): 12 s on 4 vCPUs (Intel Xeon).", "BoltzTraP2, band interpolation and search for valleys (14 atoms, 20 bands, 186 irreducible k-points): 4 s on 4 vCPUs (Intel Xeon).", "Together these used 41 vCPU-minutes."]}}